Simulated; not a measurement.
{"property": "binding energies and charge levels of a defect pair", "host": "θ-Al₂O₃", "formula": "Al2O3", "space_group": "C2/m", "defect": "a vacancy of O next to a vacancy of O", "symbol": "v_O–v_O", "method": "The defects' values and the gaps are calculated by DFT, and not measured. The main ones are the hybrid HSE06's, with PBE0's and r²SCAN's beside them where those were obtained. The program is the DFT code, a plane-wave PAW code, at 420 eV, with one mean-value k-point in each supercell. In every functional the cell is held at r²SCAN's lattice, and the host's sites and the distances between them are r²SCAN's. At each charge r²SCAN relaxed many starts in the small cell (sites, bonds made or broken, spins and random moves), and the best of those in the main cell. HSE06 then relaxed the best few at the charges that might be stable, with further starts where a carrier might settle on one atom. PBE0, whose gap is wider, relaxed HSE06's lowest states again. Charged cells have Kumagai and Oba's correction (Phys. Rev. B 89, 195205), by our own code, with the static permittivity. Band edges are the perfect crystal's in the same functional, a hybrid's from a coarse mesh plus r²SCAN's change to a fine one, and they aren't shifted to the measured gap. A state of the pair counts only if its parts' own sites are within 1.33 times the shortest distance between such sites, or a guest that has left its site is itself that near. A charge that had seemed stable with them further apart had a second search, for nearest pairs alone. Some of the pair's states weren't run in PBE0 or the large cell. A hybrid's band edges have the atoms where its own relaxed perfect supercell has them. As a check of the size, r²SCAN's lowest structures were relaxed again in the large cell. There is no spin–orbit coupling, dispersion term or vibrational energy. Each run's spin is collinear and fixed. Open shells with no net spin were tried only on dangling bonds in a covalent crystal, or where some moments had turned over by themselves. Holes on separate anions were mostly tried only with parallel spins, so their net spin is undecided.", "known_error": "Against 60 measured levels of pairs, most of them in Si and none a deep one in an oxide, this method's HSE06 missed by 0.09 eV on average and by at most 0.42, so close levels or spins may be in the wrong order, and 14 of the 60 came out metastable or at or beyond a band's edge. Against 18 measured binding energies HSE06 missed by 0.21 eV on average and by at most 0.74, nearly always binding too strongly. Other functionals' values weren't checked against measurements. Levels in wide-gap oxides and nitrides are probably less sure, since they move with the share of exact exchange. The large cell moved about 95% of r²SCAN's levels and bindings by 0.09 eV or less, though it tends to move a layered host's further. Searching 61 defects again, with three times the random moves, found a lower state in HSE06 for 5 of them, by 0.2 to 0.5 eV, and at 7 of 183 stable charges.", "definitions": "The two parts are nearest neighbours of their kinds of site, and an interstitial lies beside its partner or on an atom beside it. A binding energy is the separate parts' energy less the pair's, so it's positive where they attract. At a fixed charge the parts share it in the cheapest way that their counted states allow, which may leave a hole (h⁺) or an electron (e⁻) to the crystal. At a given Fermi level each has its own stable charge, and electrons come and go at that level. A neutral defect is the lowest of its neutral state and its charged ones with their carriers given to the crystal, at the band's edge or self-trapped. Each charge has the lowest sites, shape and spin that were found for it, so a level may join states on unlike sites. Levels are thermodynamic. Stable charges, structures and unlabelled values are HSE06's. A level at or just beyond an edge is of a localised state, and may lie inside the real gap, above all where HSE06's is too narrow. Another functional's values are for the same charges, from its own valence band, and may lie outside its own gap. They're left out where no such state was obtained in it, or its lowest isn't counted. A state isn't counted if a carrier has over 30% of its weight spread on the far half of the atoms, so shallow, hydrogen-like levels are missing, and such a donor or acceptor shows as charged across the gap. Nor is one in which the host breaks down at an extreme charge, by joining its anions with more holes than the parts bring or by further atoms leaving their sites, though most that have a milder charge's shape do count, as do most pairs with v_O at +2. Such states weren't searched in full. Where a note says that a state is so much lower as another defect, with its parts further apart or in a distorted cell, that is before any charge correction. A state's energy is its cell's less the perfect cell's, with its electrons exchanged at the valence band's top and no reservoir for its atoms. Its nearest atoms are in Å from its middle. An atom's moment is the spin in its share of the cell, which can be a neighbour's dangling bond's. A small v is a vacancy.", "notes_with_values_in_HSE06_unless_they_name_another_method": ["Some of these results are doubtful; see the notes after them."], "band_gap_eV": {"HSE06": 6.58, "PBE0": 7.32, "r2SCAN": 5.55}, "binding_energies": {"at_fixed_charge": [{"reaction": "v_O(+2) + v_O(+2) → v_O–v_O(+4)", "binding_eV": {"HSE06": -1.34, "r2SCAN": -1.35}}, {"reaction": "v_O(0) + v_O(+2) → v_O–v_O(+2)", "binding_eV": {"HSE06": 0.31, "PBE0": 0.32, "r2SCAN": 0.37, "r2SCAN_in_the_large_cell": 0.35}}, {"reaction": "v_O(0) + v_O(0) → v_O–v_O(0)", "binding_eV": {"HSE06": 0.09, "PBE0": 0.09, "r2SCAN": 0.08, "r2SCAN_in_the_large_cell": 0.08}}, {"reaction": "v_O(-1) + v_O(0) → v_O–v_O(-1)", "binding_eV": {"HSE06": 0.23, "PBE0": 0.23, "r2SCAN": 0.25, "r2SCAN_in_the_large_cell": 0.24}}], "by_fermi_level_in_HSE06": [{"fermi_level": "the valence band's top", "reaction": "v_O(+2) + v_O(+2) → v_O–v_O(+4)", "binding_eV": {"HSE06": -1.34}}, {"fermi_level": "mid-gap", "reaction": "v_O(+2) + v_O(+2) + 2 e⁻ → v_O–v_O(+2)", "binding_eV": {"HSE06": 0.27}}, {"fermi_level": "the conduction band's bottom", "reaction": "v_O(-1) + v_O(-1) → v_O–v_O(-1) + e⁻", "binding_eV": {"HSE06": 0.17}}], "between_neutral_defects_in_HSE06": {"binding_eV": {"HSE06": 0.09}, "with_their_carriers_in_the_crystal": []}}, "stable_charges_in_HSE06": [4, 2, 0, -1], "charge_transition_levels": [{"transition": "(+4/+2)", "above_valence_band_eV": {"HSE06": 2.49, "r2SCAN": 1.56}, "below_conduction_band_in_HSE06_eV": 4.09}, {"transition": "(+2/0)", "above_valence_band_eV": {"HSE06": 3.42, "PBE0": 3.81, "r2SCAN": 2.56, "r2SCAN_in_the_large_cell": 2.55}, "below_conduction_band_in_HSE06_eV": 3.15}, {"transition": "(0/-1)", "above_valence_band_eV": {"HSE06": 6.37, "PBE0": 6.78, "r2SCAN": 5.47, "r2SCAN_in_the_large_cell": 5.47}, "below_conduction_band_in_HSE06_eV": 0.2}], "levels_of_metastable_charges_between": [{"transition": "(+4/+3)", "above_valence_band_eV": {"HSE06": 2.95, "r2SCAN": 1.91}, "below_conduction_band_in_HSE06_eV": 3.62}, {"transition": "(+3/+2)", "above_valence_band_eV": {"HSE06": 2.02, "r2SCAN": 1.22}, "below_conduction_band_in_HSE06_eV": 4.55}, {"transition": "(+2/+1)", "above_valence_band_eV": {"HSE06": 3.42, "PBE0": 3.81, "r2SCAN": 2.48, "r2SCAN_in_the_large_cell": 2.46}, "below_conduction_band_in_HSE06_eV": 3.15}, {"transition": "(+1/0)", "above_valence_band_eV": {"HSE06": 3.42, "PBE0": 3.81, "r2SCAN": 2.64, "r2SCAN_in_the_large_cell": 2.64}, "below_conduction_band_in_HSE06_eV": 3.15}], "levels_at_or_just_beyond_an_edge_in_HSE06": [{"transition": "(-1/-2)", "above_valence_band_eV": {"HSE06": 6.81, "r2SCAN": 6.03}, "below_conduction_band_in_HSE06_eV": -0.24}], "parts_alone": {"v_O": {"stable_charges_in_HSE06": [2, 0, -1], "charge_transition_levels": [{"transition": "(+2/0)", "above_valence_band_eV": {"HSE06": 3.31, "PBE0": 3.7, "r2SCAN": 2.42, "r2SCAN_in_the_large_cell": 2.42}, "below_conduction_band_in_HSE06_eV": 3.26}, {"transition": "(0/-1)", "above_valence_band_eV": {"HSE06": 6.52, "PBE0": 6.91, "r2SCAN": 5.64, "r2SCAN_in_the_large_cell": 5.63}, "below_conduction_band_in_HSE06_eV": 0.06}], "levels_of_metastable_charges_between": [{"transition": "(+2/+1)", "above_valence_band_eV": {"HSE06": 3.63, "PBE0": 4.01, "r2SCAN": 2.63, "r2SCAN_in_the_large_cell": 2.62}, "below_conduction_band_in_HSE06_eV": 2.94}, {"transition": "(+1/0)", "above_valence_band_eV": {"HSE06": 2.99, "PBE0": 3.38, "r2SCAN": 2.21, "r2SCAN_in_the_large_cell": 2.21}, "below_conduction_band_in_HSE06_eV": 3.58}]}}, "states": [{"method": "HSE06", "charge": 4, "stable_for_fermi_levels_eV": [0.0, 2.49], "net_spin_μB": 0, "structure": "One Al lies between the sites, with 4 O at 1.67 to 1.84 Å and 1 Al at 2.42 Å. A 4-fold site of Al is empty, 1.46 Å from the Al. A 3-fold site of O is empty, 2.83 Å from the Al. A 3-fold site of O is empty, 2.85 Å from the Al. Of the host's other atoms, these have drawn together: Al–O from 3.21 to 1.97 Å and Al–O from 3.21 to 1.99 Å.", "energy_eV": {"HSE06": 1130.319}, "of_which_Kumagai_Oba_correction_eV": 2.196, "nearest_atoms": ["Al -1.52 -0.01 -0.47", "O -0.47 -0.01 -1.77", "O -1.53 0.00 1.26", "O -2.80 -1.32 -0.57", "O -2.80 1.30 -0.57", "Al 2.88 1.45 0.63", "Al 2.89 -1.44 0.63", "Al -3.52 0.01 0.89", "O 0.30 1.44 2.75", "O 0.31 -1.44 2.75", "O 2.78 0.00 -0.50", "O 2.85 2.84 -0.53", "O 2.85 -2.83 -0.53", "Al -0.82 3.46 -0.23", "Al -0.81 -3.48 -0.25"], "next_state_found": {"method": "HSE06", "higher_by_eV": {"HSE06": 0.06}, "net_spin_μB": 0, "structure": "One Al lies between the sites, with 6 O at 1.74 to 2.26 Å. One Al lies between the sites, with 6 O at 1.74 to 2.26 Å. A 4-fold site of Al is empty, 1.18 Å from the Al and 5.13 Å from the Al. A 4-fold site of Al is empty, 5.13 Å from the Al and 1.18 Å from the Al. A 3-fold site of O is empty, 2.92 Å from the Al and 3.89 Å from the Al. A 3-fold site of O is empty, 3.89 Å from the Al and 2.92 Å from the Al. Those two atoms are 6.17 Å apart."}}, {"method": "HSE06", "charge": 3, "stable_for_fermi_levels_eV": null, "net_spin_μB": 1, "structure": "One Al lies between the sites, with 3 O at 1.73 to 1.92 Å. A 4-fold site of Al is empty, 1.15 Å from the Al. A 3-fold site of O is empty, 1.70 Å from the Al. A 4-fold site of O is empty, 2.94 Å from the Al. Its largest moments, in μB, are 0.42 on Al, 0.12 on Al and 0.12 on Al.", "energy_eV": {"HSE06": 1133.271}, "of_which_Kumagai_Oba_correction_eV": 1.328}, {"method": "HSE06", "charge": 2, "stable_for_fermi_levels_eV": [2.49, 3.42], "net_spin_μB": 0, "structure": "A 3-fold site of O is empty. A 3-fold site of O is empty. The two empty sites are 2.81 Å apart.", "energy_eV": {"HSE06": 1135.294}, "of_which_Kumagai_Oba_correction_eV": 0.552, "nearest_atoms": ["Al 0.00 -0.45 1.33", "Al -0.30 2.06 0.66", "Al 2.70 0.74 1.33", "Al -0.31 0.92 -2.35", "Al -0.30 -2.37 -2.35", "O -0.18 -0.73 -3.39", "O 0.16 0.65 3.49"], "next_state_found": {"method": "HSE06", "higher_by_eV": {"HSE06": 0.11}, "net_spin_μB": 0, "structure": "A 4-fold site of O is empty. A 3-fold site of O is empty. The two empty sites are 2.83 Å apart. Of the host's other atoms, these have drawn together: Al–Al from 3.49 to 2.79 Å and Al–O from 3.14 to 2.02 Å."}}, {"method": "HSE06", "charge": 1, "stable_for_fermi_levels_eV": null, "net_spin_μB": 1, "structure": "A 3-fold site of O is empty. A 3-fold site of O is empty. The two empty sites are 2.81 Å apart. Its largest moments, in μB, are 0.28 on Al, 0.14 on Al and 0.14 on Al.", "energy_eV": {"HSE06": 1138.716}, "of_which_Kumagai_Oba_correction_eV": 0.091}, {"method": "HSE06", "charge": 0, "stable_for_fermi_levels_eV": [3.42, 6.37], "net_spin_μB": 0, "structure": "A 3-fold site of O is empty. A 3-fold site of O is empty. The two empty sites are 2.92 Å apart.", "energy_eV": {"HSE06": 1142.138}, "of_which_Kumagai_Oba_correction_eV": 0, "nearest_atoms": ["Al 1.27 1.30 -1.14", "Al -1.27 -1.30 1.14", "Al -1.27 1.31 1.14", "Al 1.27 -1.31 -1.14", "Al -1.51 0.00 -1.75", "Al 1.51 0.00 1.75"], "next_state_found": {"method": "HSE06", "higher_by_eV": {"HSE06": 0.16}, "net_spin_μB": 0, "structure": "A 3-fold site of O is empty. A 3-fold site of O is empty. The two empty sites are 2.91 Å apart."}}, {"method": "HSE06", "charge": -1, "stable_for_fermi_levels_eV": [6.37, 6.58], "net_spin_μB": 1, "structure": "A 3-fold site of O is empty. A 3-fold site of O is empty. The two empty sites are 2.72 Å apart. Its largest moments, in μB, are 0.21 on Al, 0.17 on Al, 0.14 on Al and 0.12 on Al.", "energy_eV": {"HSE06": 1148.513}, "of_which_Kumagai_Oba_correction_eV": 0.267, "nearest_atoms": ["Al -1.87 -0.48 0.14", "Al 0.74 -0.75 -1.88", "Al -2.06 2.03 0.11", "Al 0.74 0.72 0.70", "Al 0.76 -2.17 0.69", "O 0.65 -0.78 2.12"], "next_state_found": {"method": "HSE06", "higher_by_eV": {"HSE06": 0.12}, "net_spin_μB": 1, "structure": "A 3-fold site of O is empty. A 3-fold site of O is empty. The two empty sites are 2.92 Å apart. Its largest moments, in μB, are 0.25 on Al, 0.20 on Al and 0.18 on Al."}}, {"method": "HSE06", "charge": -2, "stable_for_fermi_levels_eV": null, "net_spin_μB": 0, "structure": "A 3-fold site of O is empty. A 3-fold site of O is empty. The two empty sites are 2.72 Å apart.", "energy_eV": {"HSE06": 1155.327}, "of_which_Kumagai_Oba_correction_eV": 0.902}, {"method": "HSE06", "charge": -3, "stable_for_fermi_levels_eV": null, "net_spin_μB": 1, "structure": "A 3-fold site of O is empty. A 3-fold site of O is empty. The two empty sites are 2.92 Å apart. Of the host's other atoms, these have drawn together: Al–O from 3.21 to 2.19 Å and Al–Al from 3.19 to 2.63 Å. Its largest moments, in μB, are 0.15 on Al, 0.14 on Al, 0.13 on Al, 0.10 on Al, 0.10 on Al and 0.10 on Al.", "energy_eV": {"HSE06": 1162.337}, "of_which_Kumagai_Oba_correction_eV": 1.839}], "search": {"charges_tried": [-4, -3, -2, -1, 0, 1, 2, 3, 4], "r2SCAN_relaxations_in_the_small_cell": 669, "r2SCAN_relaxations_in_the_main_cell": 82, "HSE06_relaxations": 36}, "host_crystal": {"lattice": "relaxed in r²SCAN", "primitive_cell_Å": ["0.0000 2.9092 0.0000", "-1.3529 0.0000 5.4543", "5.9033 -1.4546 -0.0127"], "atoms_Å": ["Al 0.6674 0.0000 1.6106", "Al 3.8830 1.4546 3.8310", "Al 3.7904 0.0000 0.9883", "Al 0.7599 1.4546 4.4533", "O 1.0732 0.0000 3.3170", "O 3.4771 1.4546 2.1246", "O 1.9574 0.0000 0.3608", "O 2.5929 1.4546 5.0808", "O 4.8216 0.0000 4.1177", "O -0.2713 1.4546 1.3239"], "static_permittivity_in_r2SCAN_xx_yy_zz": [8.1, 8.5, 8.4], "supercells": {"small": {"atoms": 100, "nearest_image_Å": 10.2}, "main": {"atoms": 190, "nearest_image_Å": 12.9, "matrix": [[4, -1, 0], [1, -1, -2], [3, 2, 1]], "k_point": [0.188, 0.353, 0.25]}, "large": {"atoms": 380, "nearest_image_Å": 16.2}}}, "notes_on_the_results": {"notes_with_values_in_HSE06_unless_they_name_another_method": ["v_O–v_O(+4) was, in r²SCAN, 0.45 eV lower with its parts further apart, which isn't counted.", "v_O–v_O(+4) was, in HSE06, 0.46 eV lower with its parts further apart, which isn't counted.", "v_O–v_O(+4) fits a point charge poorly, so its correction may be off by 0.2 eV, by a rough estimate.", "v_O–v_O(+3) was, in r²SCAN, 0.20 eV lower with its parts further apart, which isn't counted.", "v_O–v_O(+3) was, in HSE06, 0.31 eV lower with its parts further apart, which isn't counted."]}, "run_times": ["search of many r²SCAN relaxations, four at a time, in the small cell, 13 runs (98 to 99 atoms): 679 to 2,678 s each on 16 vCPUs (AMD EPYC, Intel Xeon).", "r²SCAN relaxation, in the main cell, 83 runs: 33 to 330 s each on 8 vCPUs (AMD EPYC, Intel Xeon).", "HSE06 band edges, in the primitive cell (10 atoms): 11 s on 32 vCPUs (AMD EPYC).", "r²SCAN band edges, in the primitive cell, 2 runs (10 atoms): 6 to 38 s each on 32 vCPUs (AMD EPYC).", "HSE06 relaxation, in the main cell, 33 runs: 5 to 12 s each on one H100.", "r²SCAN relaxation, in the large cell, 6 runs: 4 to 8 s each on one H100.", "PBE0 relaxation, in the main cell, 6 runs: 5 to 7 s each on one H100.", "PBE0 band edges, in the primitive cell (10 atoms): 12 s on 32 vCPUs (AMD EPYC).", "HSE06 relaxation, in the main cell, 4 runs: 145 to 514 s each on 16 vCPUs (Intel Xeon).", "HSE06 band edges, in the primitive cell (10 atoms): 20 s on 16 vCPUs (Intel Xeon).", "PBE0 band edges, in the primitive cell (10 atoms): 42 s on 16 vCPUs (Intel Xeon)."]}